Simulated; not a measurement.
{"material": "amorphous SiO₂/largely crystalline HfO₂ with an oxide layer of 50% Be and 50% P, at 3.6×10¹⁴ cations/cm²", "family": "thinner and thicker dipole layers between amorphous silica and largely crystalline hafnia", "design": {"dopant": "P", "codopant": "Be", "share": 50, "cations": 4}, "added_cations_1e14_per_cm2": {"Be": 1.81, "P": 1.81}, "method": "Learned potentials made this structure. NEP89 quenched the two films, and PET-MAD relaxed them, and then, with every mass set to 25 u, melted the middle of the stack at 5000 K, held it at 3200 K for 4.5 ps, cooled it to 1400 K in 9 ps and then to 100 K, and relaxed it. r²SCAN at 500 eV (PAW, Γ point, dipole correction) then relaxed it for up to 12 steps, towards 0.12 eV/Å. Atoms tagged 0 stayed where the potentials put them, and those tagged 2 moved as one body. The undoped stacks' and crystalline oxides' values were calculated beforehand in the DFT code, with the same PAW files. A threshold shift is the vacuum step of a blank, which is the same stack with a layer of HfO₂, less this stack's. In trials with P alone, at eight cations a cell, no chain of bonds joined the silica to the hafnia in 3 of 16 cells. The shift of such a cell is that of two separate faces with the oxide between them, and not of a bonded gate stack. The blank's layer has as many cations as this one. What HSE06 adds to the blank is taken from a blank with eight. No cell was tested for whether bonds still join the silica to the hafnia.", "check_against_measurements": "At this dose the method failed its check. With La, Al and Y, mean shifts from the blank were 0.165 V off, where predicting no shift gives 0.166, though the three came out in the measured order. From the stack with no layer, which wasn't the check's zero, they were 0.05 V off. The measured values were interpolated or scaled from other doses, and the other elements and quantities are unchecked at this one. No measured shift was compared for Be. No measured shift was compared for P.", "limits": "There is no silicon channel, gate metal or fixed charge, and the layer was put at the interface by hand. The potentials have no explicit long-range electrostatics. PET-MAD's energies favour large dipoles more than r²SCAN's do, so it probably exaggerates differences between layers. The slab's free faces can set its gap. The melt's height is fixed by an assumed volume for each oxide, which the added thickness mostly repeats.", "note": "This is one small glass. Its step scatters from glass to glass by 0.6 to 1.2 V, depending on the layer, so only the mean of many is a prediction. A state's shares are as the DFT code divides it among the atoms, and another division would give other shares.", "zero_of_the_shifts": "The blank only adds HfO₂ to HfO₂, which should shift nothing, yet its vacuum step lies 0.21 ± 0.05 V from that of the stack with no layer, for an unknown cause. So the zero of these shifts is unsure by about that much, and those from the blank were mostly more negative than the measured ones. This layer's mean shift is negative from the blank and positive from the stack with no layer, so the calculation doesn't show which way it moves a threshold.", "threshold_shift_of_all_cells_V": {"mean": -0.17, "standard_error": 0.089, "cells": 127, "mean_from_the_stack_with_no_layer": 0.041}, "r2SCAN": {"vacuum_step_hafnia_less_silica_eV": 0.066, "slab_gap_eV": 3.834, "highest_filled_state_shares": {"Si": 0.0, "O": 0.94, "Hf": 0.06, "P": 0.0, "Be": 0.0}, "lowest_empty_state_shares": {"Si": 0.31, "O": 0.67, "Hf": 0.01, "P": 0.0, "Be": 0.01}, "threshold_shift_V": -1.722, "largest_force_left_eV_per_angstrom": 0.117, "dopants": {"Be": {"effective_coordination_number": 2.52, "oxygen_bond_angstrom": 1.517, "share_of_its_oxygens_on_Si": 0.2, "share_of_its_oxygens_on_Hf": 0.6}, "P": {"effective_coordination_number": 3.96, "oxygen_bond_angstrom": 1.539, "share_of_its_oxygens_on_Si": 0.12, "share_of_its_oxygens_on_Hf": 0.75}}, "Si_O_Si_bridges": 47, "oxygens_on_one_Si": 2, "O_O_bonds": 0}, "structure_from_the_learned_potentials": {"cell_angstrom": [10.5, 10.5, 28.0], "elements": "Si O O Si O O Si O O O O O O O O O O O Si Si O Si O O O O Si Si O O Si O O Si Si O Si O Si Si O O O O Si Si O O O O O O O Si Si O O O Si Si Si O O Si O O O Si O O O Si O O O O Hf O O O O Hf O O O O Hf O O O O O O Hf O Hf O O Hf O O O O Hf Hf Hf Hf Hf O Hf Hf Hf Hf O Hf Hf Hf O Hf O O O O Hf O Hf O O O O O O O O O O Hf O O Hf O Hf O O O P O O Be Be O P O O O", "tags": "00100110100011011001000010011011101100100111100001101101110010010111010111121121111211222212122221221222112121112122112211122111221212221122211211111111111", "positions_angstrom": [[9.808, 4.388, 6.241], [6.827, 3.411, 8.035], [9.945, 6.427, 12.433], [0.954, 9.727, 6.689], [6.502, 7.398, 5.693], [4.876, 6.703, 10.144], [3.0, 4.495, 9.399], [2.878, 5.903, 8.597], [8.716, 7.387, 10.056], [0.759, 0.532, 5.703], [5.803, 4.938, 6.245], [9.678, 7.114, 7.697], [5.238, 5.54, 12.559], [3.872, 1.562, 11.768], [9.866, 4.404, 7.856], [3.034, 8.345, 9.463], [8.784, 1.726, 11.892], [4.779, 7.23, 7.53], [6.358, 0.833, 6.677], [7.615, 1.141, 10.878], [8.28, 4.0, 5.847], [10.03, 7.358, 6.133], [0.396, 3.266, 5.748], [7.738, 0.859, 7.575], [6.291, 4.463, 10.458], [0.888, 8.255, 6.007], [6.811, 3.658, 6.439], [10.093, 6.871, 10.814], [2.415, 9.896, 11.489], [4.859, 0.7, 7.393], [0.097, 4.195, 9.244], [3.091, 7.324, 11.915], [5.911, 3.038, 12.663], [3.263, 0.778, 7.827], [5.887, 3.358, 9.327], [3.242, 4.831, 10.989], [3.914, 7.117, 8.873], [10.159, 9.804, 7.711], [5.276, 1.534, 12.595], [6.037, 6.415, 6.888], [4.265, 3.652, 8.854], [10.334, 3.732, 12.569], [6.476, 1.989, 10.017], [1.636, 3.696, 9.158], [4.1, 6.133, 11.46], [0.844, 1.93, 6.554], [7.196, 6.24, 8.047], [6.655, 10.052, 5.696], [10.175, 5.834, 5.567], [1.134, 1.686, 11.376], [0.134, 5.577, 10.063], [2.39, 1.992, 7.116], [0.731, 8.013, 10.809], [2.569, 0.94, 11.006], [7.415, 8.677, 6.09], [7.97, 8.334, 16.81], [9.786, 3.108, 10.091], [3.006, 0.956, 9.432], [9.21, 0.554, 8.222], [8.287, 7.394, 8.465], [10.198, 2.487, 11.531], [6.299, 2.237, 5.832], [8.869, 8.301, 5.446], [2.304, 8.399, 10.936], [10.222, 1.77, 7.753], [7.892, 4.821, 12.58], [6.48, 0.567, 11.988], [6.439, 4.42, 12.062], [7.6, 8.695, 7.732], [8.659, 0.392, 9.794], [2.43, 9.941, 7.357], [9.421, 4.94, 13.191], [4.411, 5.067, 17.173], [2.413, 0.778, 14.562], [6.121, 7.871, 18.799], [6.208, 9.032, 22.543], [6.358, 4.389, 17.091], [9.673, 8.172, 18.805], [2.71, 9.034, 22.545], [1.107, 5.612, 16.789], [8.171, 0.465, 16.808], [9.536, 9.57, 17.326], [3.265, 8.64, 15.068], [4.455, 6.629, 20.541], [0.68, 0.303, 16.708], [2.799, 7.865, 18.311], [4.453, 2.631, 22.117], [9.707, 6.593, 22.502], [0.957, 9.353, 20.732], [2.707, 3.78, 22.554], [6.367, 5.338, 18.857], [6.204, 1.338, 22.488], [9.554, 4.928, 14.772], [2.707, 10.468, 21.012], [0.949, 1.383, 20.532], [6.209, 10.469, 21.015], [4.453, 1.378, 20.531], [4.076, 0.696, 16.422], [9.708, 10.473, 21.018], [9.708, 9.036, 22.55], [9.738, 5.543, 18.726], [4.458, 9.351, 20.726], [7.957, 1.382, 20.536], [4.459, 7.885, 22.122], [1.119, 1.403, 18.359], [7.701, 1.534, 18.292], [0.954, 2.631, 22.122], [2.576, 4.219, 17.229], [6.202, 3.78, 22.545], [1.008, 7.012, 18.338], [7.889, 7.066, 18.526], [9.76, 4.608, 16.875], [7.96, 7.885, 22.122], [7.924, 5.838, 16.822], [6.205, 5.22, 21.021], [2.706, 5.22, 21.027], [4.462, 6.828, 18.426], [8.234, 3.326, 17.399], [0.958, 7.887, 22.127], [9.705, 1.34, 22.492], [3.779, 6.242, 14.633], [2.91, 2.595, 18.342], [0.399, 8.833, 13.858], [9.707, 5.223, 21.028], [7.96, 6.631, 20.54], [1.486, 9.5, 15.284], [9.714, 0.511, 18.876], [6.177, 0.273, 18.916], [7.958, 4.105, 20.735], [7.961, 9.354, 20.729], [2.576, 5.382, 18.919], [2.707, 6.592, 22.498], [8.459, 7.633, 14.063], [2.703, 1.338, 22.483], [0.956, 4.106, 20.74], [6.21, 6.589, 22.492], [7.18, 7.2, 15.36], [2.67, 0.162, 18.899], [4.452, 4.102, 20.73], [7.955, 2.634, 22.122], [9.704, 3.782, 22.554], [4.42, 1.155, 18.388], [0.603, 3.136, 17.375], [0.953, 6.634, 20.544], [3.4, 2.947, 15.492], [4.356, 7.606, 15.08], [0.556, 8.281, 16.644], [4.853, 1.264, 14.154], [9.845, 7.809, 13.582], [5.032, 5.462, 14.218], [5.054, 7.523, 16.459], [3.634, 1.467, 15.168], [5.848, 2.551, 17.791], [6.232, 5.218, 15.092], [5.572, 7.922, 14.181]]}, "structure_after_r2SCAN": {"cell_angstrom": [10.5, 10.5, 28.0], "elements": "Si O O Si O O Si O O O O O O O O O O O Si Si O Si O O O O Si Si O O Si O O Si Si O Si O Si Si O O O O Si Si O O O O O O O Si Si O O O Si Si Si O O Si O O O Si O O O Si O O O O Hf O O O O Hf O O O O Hf O O O O O O Hf O Hf O O Hf O O O O Hf Hf Hf Hf Hf O Hf Hf Hf Hf O Hf Hf Hf O Hf O O O O Hf O Hf O O O O O O O O O O Hf O O Hf O Hf O O O P O O Be Be O P O O O", "tags": "00100110100011011001000010011011101100100111100001101101110010010111010111121121111211222212122221221222112121112122112211122111221212221122211211111111111", "positions_angstrom": [[9.808, 4.388, 6.241], [6.827, 3.411, 8.035], [9.945, 6.489, 12.366], [0.954, 9.727, 6.689], [6.502, 7.398, 5.693], [4.861, 6.699, 10.138], [2.99, 4.489, 9.385], [2.878, 5.903, 8.597], [8.712, 7.408, 10.04], [0.759, 0.532, 5.703], [5.803, 4.938, 6.245], [9.678, 7.114, 7.697], [5.174, 5.512, 12.498], [3.898, 1.625, 11.674], [9.866, 4.404, 7.856], [3.051, 8.37, 9.423], [8.791, 1.741, 11.872], [4.779, 7.23, 7.53], [6.358, 0.833, 6.677], [7.621, 1.146, 10.872], [8.28, 4.0, 5.847], [10.03, 7.358, 6.133], [0.396, 3.266, 5.748], [7.738, 0.859, 7.575], [6.269, 4.48, 10.418], [0.888, 8.255, 6.007], [6.811, 3.658, 6.439], [10.111, 6.909, 10.762], [2.423, 9.925, 11.454], [4.859, 0.7, 7.393], [0.099, 4.205, 9.242], [3.034, 7.334, 11.854], [5.957, 3.039, 12.615], [3.263, 0.778, 7.827], [5.882, 3.357, 9.322], [3.195, 4.834, 10.97], [3.914, 7.117, 8.873], [10.159, 9.804, 7.711], [5.282, 1.555, 12.536], [6.037, 6.415, 6.888], [4.265, 3.652, 8.854], [10.323, 3.792, 12.506], [6.492, 1.995, 9.999], [1.629, 3.695, 9.121], [4.049, 6.141, 11.436], [0.844, 1.93, 6.554], [7.196, 6.24, 8.047], [6.655, 10.052, 5.696], [10.175, 5.834, 5.567], [1.137, 1.719, 11.348], [0.144, 5.598, 10.034], [2.39, 1.992, 7.116], [0.727, 8.065, 10.696], [2.57, 0.972, 10.994], [7.415, 8.677, 6.09], [7.821, 8.474, 16.529], [9.782, 3.114, 10.07], [2.988, 0.964, 9.413], [9.21, 0.554, 8.222], [8.287, 7.394, 8.465], [10.198, 2.511, 11.519], [6.299, 2.237, 5.832], [8.869, 8.301, 5.446], [2.296, 8.437, 10.882], [10.222, 1.77, 7.753], [7.883, 4.892, 12.44], [6.479, 0.563, 11.953], [6.415, 4.448, 12.022], [7.6, 8.695, 7.732], [8.657, 0.386, 9.786], [2.43, 9.941, 7.357], [9.39, 5.01, 13.082], [4.25, 5.183, 16.94], [2.305, 0.884, 14.233], [5.957, 8.017, 18.509], [6.029, 9.182, 22.291], [6.204, 4.49, 16.896], [9.515, 8.324, 18.534], [2.531, 9.185, 22.293], [0.933, 5.751, 16.568], [8.024, 0.61, 16.53], [9.384, 9.714, 17.052], [3.069, 8.69, 14.734], [4.276, 6.779, 20.288], [0.533, 0.451, 16.434], [2.643, 8.008, 18.054], [4.274, 2.782, 21.864], [9.527, 6.743, 22.249], [0.778, 9.504, 20.479], [2.528, 3.93, 22.302], [6.181, 5.488, 18.622], [6.025, 1.489, 22.235], [9.453, 5.017, 14.65], [2.528, 10.619, 20.759], [0.77, 1.534, 20.28], [6.03, 10.62, 20.762], [4.274, 1.529, 20.279], [3.788, 0.745, 16.221], [9.529, 10.624, 20.765], [9.529, 9.187, 22.297], [9.57, 5.688, 18.518], [4.279, 9.502, 20.473], [7.778, 1.533, 20.283], [4.279, 8.036, 21.869], [0.956, 1.534, 18.12], [7.532, 1.634, 18.04], [0.775, 2.782, 21.869], [2.415, 4.362, 16.997], [6.022, 3.93, 22.292], [0.858, 7.16, 18.1], [7.728, 7.221, 18.287], [9.6, 4.721, 16.719], [7.78, 8.036, 21.87], [7.764, 5.976, 16.602], [6.026, 5.37, 20.768], [2.526, 5.371, 20.775], [4.306, 6.963, 18.174], [8.067, 3.457, 17.241], [0.778, 8.038, 21.874], [9.526, 1.491, 22.24], [3.614, 6.276, 14.438], [2.747, 2.733, 18.092], [0.19, 9.009, 13.638], [9.528, 5.373, 20.776], [7.781, 6.782, 20.287], [1.336, 9.639, 15.037], [9.54, 0.643, 18.609], [6.001, 0.403, 18.663], [7.778, 4.256, 20.482], [7.782, 9.504, 20.477], [2.4, 5.528, 18.665], [2.528, 6.743, 22.246], [8.283, 7.675, 13.822], [2.524, 1.488, 22.23], [0.777, 4.257, 20.487], [6.031, 6.74, 22.24], [7.006, 7.31, 15.145], [2.488, 0.301, 18.65], [4.273, 4.253, 20.477], [7.776, 2.784, 21.869], [9.525, 3.933, 22.302], [4.246, 1.285, 18.158], [0.452, 3.263, 17.141], [0.774, 6.784, 20.292], [3.273, 3.028, 15.237], [4.179, 7.678, 14.8], [0.423, 8.42, 16.379], [4.792, 1.29, 14.062], [9.682, 7.931, 13.44], [4.866, 5.456, 14.124], [4.875, 7.654, 16.18], [3.482, 1.542, 14.95], [5.669, 2.638, 17.48], [6.111, 5.26, 14.912], [5.381, 7.957, 13.879]]}, "run_times": ["melt and quench of 2 cells with the learned potential PET-MAD, 64 runs (155 atoms): 3,953 to 5,178 s each on 4 vCPUs (AMD EPYC).", "r²SCAN relaxation, 128 runs (155 atoms): 99 to 904 s each on 16 vCPUs (AMD EPYC, Intel Xeon).", "HSE06 single point, 3 runs (155 atoms): 358 to 512 s each on 16 vCPUs (AMD EPYC)."]}